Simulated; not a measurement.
{"formula": "La3Pt8Ga3", "space_group": "C2/m", "property": "electric field gradients and quadrupole couplings", "method": {"name": "r²SCAN", "program": "dft", "known_error": "These runs use's own PAW data, which differ from the ground state's."}, "notes": ["The gradients are for atoms at rest. Vzz is the tensor's principal value of largest size. A coupling is the size of eQVzz/h, for the isotope's tabulated quadrupole moment Q (Stone, IAEA, INDC(NDS)-0833, 2021). A site's number counts its element's sites in the structure's order.", "Spin–orbit coupling is left out, which can move the gradients at and beside Pt. In our tests it moved some heavy elements' by next to nothing, and Bi's in Bi₂Se₃ by over half."], "caution": "Some of these results are doubtful; see the notes after them.", "values": {"sites": {"La1": {"Vzz_1e21_V_per_m2": -7.97, "asymmetry": 0.41, "isotope": "139La", "quadrupole_coupling_size_MHz": 39.7, "highest_NQR_line_MHz": 8.36}, "La2": {"Vzz_1e21_V_per_m2": -5.68, "asymmetry": 0.28, "isotope": "139La", "quadrupole_coupling_size_MHz": 28.3, "highest_NQR_line_MHz": 6.02}, "Pt1": {"Vzz_1e21_V_per_m2": 29.9, "asymmetry": 0.44, "Vzz_axis": "at 75° to its shortest bond (to Ga)"}, "Pt2": {"Vzz_1e21_V_per_m2": 32.3, "asymmetry": 0.51, "Vzz_axis": "at 73° to its shortest bond (to Ga)"}, "Pt3": {"Vzz_1e21_V_per_m2": 30.2, "asymmetry": 0.99}, "Pt4": {"Vzz_1e21_V_per_m2": 13.5, "asymmetry": 0.09, "Vzz_axis": "at 54° to its shortest bond (to Ga)"}, "Ga1": {"Vzz_1e21_V_per_m2": -5.07, "asymmetry": 0.06, "isotope": "69Ga", "quadrupole_coupling_size_MHz": 21.0, "highest_NQR_line_MHz": 10.5}, "Ga2": {"Vzz_1e21_V_per_m2": 4.51, "asymmetry": 0.99, "isotope": "69Ga", "quadrupole_coupling_size_MHz": 18.6, "highest_NQR_line_MHz": 10.7}}}, "structure": {"cell": {"a": 16.187, "b": 4.351, "c": 9.097, "beta": 121.28}, "sites": [["La", "2a", 0, 0, 0], ["La", "4i", 0.2947, 0, 0.3383], ["Pt", "4i", 0.1097, 0, 0.3816], ["Pt", "4i", 0.1312, 0, 0.8339], ["Pt", "4i", 0.3558, 0, 0.7598], ["Pt", "4i", 0.4917, 0, 0.3185], ["Ga", "2c", 0, 0, 0.5], ["Ga", "4i", 0.3212, 0, 0.9969]], "relaxed_in": "r²SCAN", "starting_structure": "a calculated one from the Alexandria database"}, "ground_state": {"method": "r²SCAN", "program": "dft", "energy_above_hull_meV_per_atom": 0, "magnetic_order": "none"}, "notes_on_the_results": {"notes": ["By Löwdin's projections in the DFT code, Pt1's d orbitals hold 9.03 electrons, and dxy + dx²−y² − (dxz + dyz)/2 − dz² is −0.07, with z along the axis of Vzz; Pt2's d orbitals hold 9.04 electrons, and dxy + dx²−y² − (dxz + dyz)/2 − dz² is −0.12, with z along the axis of Vzz; Pt3's d orbitals hold 9.03 electrons, and dxy + dx²−y² − (dxz + dyz)/2 − dz² is −0.08, with z along the axis of Vzz. These counts move charge from anions to cations, so they compare only between sites with like neighbours, and to about 0.03 electron. A positive imbalance makes Vzz more positive, but uneven p orbitals, which aren't counted, often outweigh it.", "The gradient at Pt1, Pt2, Pt3 and Pt4 is what is left of large parts that cancel.", "At La1, La2, Ga1 and Ga2, a coarser mesh of k-points may change the gradient by up to a quarter, or by 0.04 × 10²¹ V/m² where it is small.", "We haven't compared a gradient at Pt1, Pt2, Pt3 and Pt4 with measurement, so the known error doesn't cover it.", "Where the asymmetry is near 1, Vzz's sign and axis say little."]}, "run_times": {"this_property": ["r²SCAN single point with electric field gradients (14 atoms, 756 k-points): 2.2 min on 16 vCPUs (Intel Xeon).", "r²SCAN single point with electric field gradients on a coarser k-mesh as a check (14 atoms, 360 k-points): 3.7 min on 4 vCPUs (Intel Xeon).", "r²SCAN single point (14 atoms, 360 k-points): 36 s on 16 vCPUs (AMD EPYC).", "Together these used 60 vCPU-minutes."]}}